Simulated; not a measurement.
{"formula": "SrTiO3", "space_group": "R-3c", "property": "Seebeck coefficient against doping and temperature", "of": {"carriers": "holes"}, "method": {"name": "Boltzmann equation at a constant relaxation time, on r²SCAN's bands with spin–orbit coupling", "program": "The DFT code and BoltzTraP2 26.3.1"}, "notes": ["BoltzTraP2 interpolated the bands from 260 k-points that symmetry leaves distinct, and misses further points near the edges by about 1 meV.", "Each mass is that of one parabolic band with as many holes and the same conductivity or Seebeck coefficient.", "The values without an axis are for grains of all orientations side by side.", "While one sign of carrier conducts, the coefficient depends on how the relaxation time changes with energy, and not on its length. The second set of values has scattering in proportion to the density of states, which in doped crystals missed measurements by more, nearly always falling short, and sometimes had the wrong sign.", "Doping only moves the Fermi level in the static crystal's bands, which is crude at 10²¹ per cm³. Phonon drag and polarons are left out, and whether the crystal can be so doped or so heated isn't calculated.", "The remaining notes are on the crystal's structure and ground state.", "The gap in r²SCAN is typically 20 to 30% too narrow, by our tests."], "caution": "Some of these results are doubtful; see the notes after them.", "structure": {"cell": {"a": 5.526, "c": 13.518}, "sites": [["Sr", "6a", 0, 0, 0.25], ["Ti", "6b", 0, 0, 0], ["O", "18e", 0.4815, 0, 0.25]], "relaxed_in": "r²SCAN", "starting_structure": "a calculated one from the Open Quantum Materials Database"}, "values": {"net_doping_per_cm3": [1e+18, 1e+19, 1e+20, 1e+21], "seebeck_coefficient_microvolt_per_K": {"300 K": [749, 551, 353, 164], "600 K": [819, 620, 422, 226], "900 K": [853, 655, 456, 258]}, "seebeck_coefficient_with_scattering_by_density_of_states_microvolt_per_K": {"300 K": [702, 504, 311, 146], "600 K": [802, 604, 406, 216], "900 K": [841, 643, 445, 248]}, "seebeck_coefficient_by_axis_microvolt_per_K": {"a": {"300 K": [749, 551, 354, 164], "600 K": [819, 621, 422, 226], "900 K": [853, 655, 456, 258]}, "c": {"300 K": [748, 550, 352, 164], "600 K": [818, 620, 422, 225], "900 K": [853, 655, 457, 259]}}, "conductivity_over_relaxation_time_1e18_per_ohm_m_s": {"300 K": [0.014, 0.14, 1.4, 14], "600 K": [0.014, 0.14, 1.4, 14], "900 K": [0.014, 0.14, 1.4, 14]}, "conductivity_over_relaxation_time_by_axis_1e18_per_ohm_m_s": {"a": {"300 K": [0.014, 0.14, 1.4, 14], "600 K": [0.014, 0.14, 1.4, 14], "900 K": [0.014, 0.14, 1.4, 14]}, "c": {"300 K": [0.014, 0.14, 1.4, 14], "600 K": [0.014, 0.14, 1.4, 14], "900 K": [0.014, 0.14, 1.4, 14]}}, "fermi_level_below_the_valence_band_top_eV": {"300 K": [-0.15, -0.1, -0.03, 0.04], "600 K": [-0.37, -0.25, -0.13, 0.01], "900 K": [-0.59, -0.41, -0.23, -0.04]}, "conductivity_mass_in_electron_masses": {"300 K": [2.0, 2.0, 2.0, 2.0], "600 K": [2.0, 2.0, 2.0, 2.0], "900 K": [2.0, 2.0, 2.0, 2.0]}, "seebeck_mass_in_electron_masses": {"300 K": [7.2, 7.2, 7.2, 7.0], "600 K": [6.2, 6.2, 6.2, 6.0], "900 K": [5.4, 5.4, 5.4, 5.2]}, "highest_power_factor_over_relaxation_time_1e10_W_per_m_K2_s": {"300 K": 38, "600 K": 71, "900 K": 92}, "doping_at_that_power_factor_per_cm3": {"300 K": 1e+21, "600 K": 1e+21, "900 K": 1e+21}, "seebeck_coefficient_at_that_power_factor_microvolt_per_K": {"300 K": 164, "600 K": 226, "900 K": 258}, "gap_of_these_bands_eV": 2.31}, "ground_state": {"method": "r²SCAN", "program": "dft", "energy_above_hull_meV_per_atom": 0, "magnetic_order": "none"}, "notes_on_the_results": {"notes": ["The bands have a gap of 2.31 eV, against a gap of 2.32 eV without spin–orbit coupling.", "Within 0.3 eV of their top, the valence bands have maxima at Γ (one valley, shared by 2 bands), at Γ (one valley, 0.02 eV lower) and at Γ (one valley, 0.29 eV lower).", "The highest power factor is sought among the dopings of 10¹⁷ to 10²¹ per cm³ that give the coefficient the carriers' own sign, and leave the Fermi level within 0.5 eV of the gap. At 300, 600 and 900 K it is still rising at one of those limits."], "on_the_method": {"known_error": "In our only tests with gaps over 1 eV in r²SCAN, on three oxides and TiCoSb, whose gaps reach 2.2 eV, it fell short of all 14 measured coefficients, typically by a third."}}, "run_times": {"this_property": ["r²SCAN+SOC single point with band energies, 3 runs (10 atoms, 4×4×4 k-mesh): from 8 s (bands at 44 k-points) to 18 s (bands at 124 k-points) on 16 vCPUs (AMD EPYC), summing to 39 s.", "BoltzTraP2, band interpolation and Boltzmann transport (10 atoms, 12 bands, 260 irreducible k-points): 8 s on 4 vCPUs (Intel Xeon).", "BoltzTraP2, band interpolation and search for valleys (10 atoms, 12 bands, 260 irreducible k-points): 3 s on 4 vCPUs (Intel Xeon).", "Together these used 11 vCPU-minutes."]}}